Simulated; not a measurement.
{"formula": "CoRh6Pt5", "space_group": "Immm", "property": "relaxed structure and formation energy", "method": {"name": "r²SCAN", "program": "dft", "known_error": "On magnetic metals in our tests, it missed measured formation enthalpies by 0.08 eV per atom and volumes by 2% on average. Its competing phases and elements may have used any of our builds. Put on one zero, their energies agreed within 0.13 meV per atom in nine of ten, but about one magnetic run in fifty ended in another state."}, "notes": ["A learned potential took the relaxation's first steps, and DFT finished it. No distortion of lower symmetry was looked for, except any that an order of spins or orbitals brings, so the crystal may be unstable against one.", "The values with spin–orbit coupling rest on a further run, with no atom moved and the spins started along c. All the others leave it out.", "The hull is built from a list of measured and predicted phases of these elements, in the same method. Most of those were relaxed by a learned potential and then loosely by DFT, which in a few left the potential's cell as it was.", "In our tests the cohesive energies of 22 transition metals missed by 0.4 eV per atom on average, and a compound carries its elements' errors in proportion.", "The states at the Fermi level are averaged over about 0.1 eV.", "A label such as Rh1 counts that element's sites, in the structure's order.", "The formation energy is relative to ferromagnetic fcc Co (lower in r²SCAN than its usual form), fcc Rh and fcc Pt.", "Our list of phases has no other structure of this formula, so none was compared.", "r²SCAN puts the magnetic metals Cr, Fe and Co too low in energy beside many of their compounds, so one that has been made can seem unstable, most of all where that element is among its competing phases. In our tests, the formation energies of CoSb, Co₂P, Zr₂Co, HfCo₂, FeGe, FeSi and Cr₃Si lay about 0.1 to 0.2 eV per atom above measured ones, but those of Pt's alloys with Cr or Fe (CrPt₃, FePt, FePt₃ and Fe₃Pt) lay about as far below.", "r²SCAN can give a metal moments that are too large, or that the real one lacks, and can choose the wrong order."], "structure": {"cell": {"a": 3.851, "b": 7.692, "c": 11.542}, "sites": [["Co", "2a", 0, 0, 0], ["Rh", "4h", 0, 0.2603, 0.5], ["Rh", "8l", 0, 0.2449, 0.1651], ["Pt", "2d", 0.5, 0, 0.5], ["Pt", "4i", 0, 0, 0.3373], ["Pt", "4j", 0.5, 0, 0.1642]], "relaxed_in": "r²SCAN", "before_relaxation": {"source": "a calculated one from the Alexandria database", "space_group": "Immm", "cell": {"a": 3.877, "b": 7.761, "c": 11.64}, "sites": [["Co", "2a", 0, 0, 0], ["Rh", "4h", 0, 0.2584, 0.5], ["Rh", "8l", 0, 0.2457, 0.1651], ["Pt", "2d", 0.5, 0, 0.5], ["Pt", "4i", 0, 0, 0.3359], ["Pt", "4j", 0.5, 0, 0.1629]]}}, "values": {"formation_energy_eV_per_atom": -0.038, "energy_above_hull_meV_per_atom": 21, "cohesive_energy_eV_per_atom": 5.52, "band_gap_eV": 0.0, "states_at_fermi_level_per_eV_per_atom": 1.19, "unenhanced_sommerfeld_coefficient_mJ_per_K2_per_mol_of_atoms": 2.81, "density_g_per_cm3": 16.04, "volume_Å3_per_atom": 14.25, "magnetic_order": "ferromagnetic", "kind_of_order_is_decided_in_this_method": true, "net_moment_μB_per_formula_unit": 6.13, "formation_energy_with_spin_orbit_eV_per_atom": -0.043, "band_gap_with_spin_orbit_eV": 0.0, "states_at_fermi_level_with_spin_orbit_per_eV_per_atom": 1.16, "dimensions_of_bonding": 3, "is_polar": false, "nearest_neighbours_Å": {"Rh–Pt": 2.64, "Co–Rh": 2.67, "Pt–Pt": 2.69}, "neighbours": {"Co": "8 Rh (4 at 2.67 and 4 at 2.68 Å) and 4 Pt at 2.70 Å [cuboctahedron]", "Rh1": "6 Pt (2 at 2.64, 2 at 2.75 and 2 at 2.78 Å), 2 Co at 2.67 Å and 4 Rh at 2.71 Å [cuboctahedron]", "Rh2": "1 Co at 2.68 Å, 7 Pt at 2.69 to 2.78 Å and 4 Rh (2 at 2.71 and 2 at 2.75 Å) [cuboctahedron]", "Pt1": "4 Pt at 2.69 Å and 8 Rh (4 at 2.74 and 4 at 2.78 Å) [cuboctahedron]", "Pt2": "4 Pt (2 at 2.69 and 2 at 2.78 Å) and 8 Rh (2 at 2.74 and 6 at 2.75 Å) [cuboctahedron]", "Pt3": "8 Rh (2 at 2.64, 4 at 2.69 and 2 at 2.78 Å), 2 Co at 2.70 Å and 2 Pt at 2.78 Å [cuboctahedron]"}, "shortest_distances_of_other_pairs_Å": {"Co–Co": 3.85}, "lowest_mixture_of_other_formulas": [{"formula": "Rh3Pt", "space_group": "I4/mmm", "share_of_atoms": 0.667, "formation_energy_eV_per_atom": -0.023, "structure_is_from": "the Materials Project"}, {"formula": "Co2Pt7", "space_group": "Fmmm", "share_of_atoms": 0.25, "formation_energy_eV_per_atom": -0.123, "structure_is_by_analogy": true}, {"formula": "CoPt2", "space_group": "I4/mmm", "share_of_atoms": 0.083, "formation_energy_eV_per_atom": -0.152, "structure_is_from": "Alexandria"}], "energy_above_that_mixture_meV_per_atom": 21}, "run_times": {"relaxation_and_ground_state": ["The learned potential PET-OMat, first guess at the structure, which DFT may not use (12 atoms): 8 s on 4 vCPUs (AMD EPYC).", "r²SCAN single point, 2 runs (12 atoms): 18 s (48 k-points, spin-polarised) and 22 s (288 k-points, light settings) on 4 vCPUs (Intel Xeon).", "r²SCAN single point, 11 runs (spin-polarised): from 9 s (12 atoms, 384 k-points, light settings) to 2.7 min (48 atoms, 160 k-points) on 16 vCPUs, summing to 9.5 min.", "r²SCAN relaxation, 5 runs (spin-polarised): from 22 s (12 atoms, 640 k-points, 3 steps) to 1.9 min (24 atoms, 120 k-points, 4 steps) on 16 vCPUs, summing to 5.0 min.", "r²SCAN single point with band energies (12 atoms, 640 k-points, bands at 192 k-points, spin-polarised): 43 s on 16 vCPUs (AMD EPYC).", "r²SCAN single point with density of states (12 atoms, 135 k-points, 1,080-point k-mesh for the density of states, spin-polarised): 40 s on 16 vCPUs (Intel Xeon).", "r²SCAN+SOC single point with density of states (12 atoms, 135 k-points, 1,080-point k-mesh for the density of states): 63 s on 16 vCPUs (AMD EPYC).", "Together these used 4.6 vCPU-hours."]}}